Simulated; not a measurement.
{"formula": "La4RuCu", "space_group": "C2/c", "property": "relaxed structure and formation energy", "method": {"name": "r²SCAN", "program": "dft", "known_error": "On alloys and other crystals with few anions or none in our tests, it missed measured formation enthalpies by 0.05 eV per atom and volumes by 1.5% on average. Its competing phases and elements may have used any of our builds. Put on one zero, their energies agreed within 0.13 meV per atom in nine of ten, but about one magnetic run in fifty ended in another state."}, "notes": ["The hull is built from a list of measured and predicted phases of these elements, in the same method. Most of those were relaxed by a learned potential and then loosely by DFT, which in a few left the potential's cell as it was.", "In our tests the cohesive energies of 22 transition metals missed by 0.4 eV per atom on average, and a compound carries its elements' errors in proportion.", "The states at the Fermi level are averaged over about 0.1 eV.", "A label such as La1 counts that element's sites, in the structure's order.", "The formation energy is relative to double hcp La, hcp Ru and fcc Cu.", "Our list of phases has no other structure of this formula, so none was compared."], "caution": "Some of these results are doubtful; see the notes after them.", "values": {"formation_energy_eV_per_atom": -0.159, "energy_above_hull_meV_per_atom": 82, "cohesive_energy_eV_per_atom": 4.48, "band_gap_eV": 0.0, "states_at_fermi_level_per_eV_per_atom": 1.05, "unenhanced_sommerfeld_coefficient_mJ_per_K2_per_mol_of_atoms": 2.46, "density_g_per_cm3": 6.53, "volume_Å3_per_atom": 30.52, "magnetic_order": "none", "dimensions_of_bonding": 3, "is_polar": false, "nearest_neighbours_Å": {"La–Ru": 2.6, "La–Cu": 3.04}, "neighbours": {"La1": "1 Ru at 2.60 Å, 2 Cu at 3.12 and 3.14 Å and 7 La at 3.57 to 3.91 Å [1 more Ru at 3.81 Å]", "La2": "2 Ru at 2.79 and 3.39 Å, 2 Cu at 3.04 and 3.23 Å and 6 La at 3.57 to 3.78 Å", "Ru": "6 La (2 at 2.60, 2 at 2.79 and 2 at 3.39 Å)", "Cu": "8 La at 3.04 to 3.23 Å"}, "lowest_mixture_of_other_formulas": [{"formula": "La4Ru", "space_group": "I4_1/amd", "share_of_atoms": 0.625, "formation_energy_eV_per_atom": -0.244, "structure_is_from": "Alexandria"}, {"formula": "LaCu2", "space_group": "P6/mmm", "share_of_atoms": 0.25, "formation_energy_eV_per_atom": -0.195, "structure_is_from": "the Materials Project"}, {"formula": "La2Ru", "space_group": "Pnma", "share_of_atoms": 0.125, "formation_energy_eV_per_atom": -0.319, "structure_is_from": "OQMD"}], "energy_above_that_mixture_meV_per_atom": 82}, "structure": {"cell": {"a": 9.12, "b": 14.259, "c": 7.175, "beta": 128.26}, "sites": [["La", "8f", 0.1782, 0.2385, 0.1837], ["La", "8f", 0.2426, 0.0148, 0.7908], ["Ru", "4e", 0, 0.1182, 0.25], ["Cu", "4e", 0, 0.6247, 0.25]], "relaxed_in": "r²SCAN", "before_relaxation": {"source": "a calculated one from the Alexandria database", "space_group": "C2/c", "cell": {"a": 9.194, "b": 14.854, "c": 6.975, "beta": 127.81}, "sites": [["La", "8f", 0.1718, 0.2115, 0.1663], ["La", "8f", 0.2477, 0.0406, 0.7484], ["Ru", "4e", 0, 0.0899, 0.25], ["Cu", "4e", 0, 0.621, 0.25]]}}, "notes_on_the_results": {"notes": ["DFT reaches this structure both by itself and after a learned potential has taken the relaxation's first steps. No distortion of lower symmetry was looked for, except any that an order of spins or orbitals brings, so the crystal may be unstable against one.", "The crystal's relaxation moved far from the starting structure.", "No lower state came from starting with parallel or opposed spins."]}, "run_times": {"relaxation_and_ground_state": ["The learned potential PET-MAD, first guess at the structure, which DFT may not use (12 atoms): 16 s on 4 vCPUs (Intel Xeon).", "r²SCAN single point, 3 runs (12 atoms): from 28 s (90 k-points, light settings) to 2.0 min (36 k-points, spin-polarised) on 4 vCPUs (Intel Xeon), summing to 3.9 min.", "r²SCAN single point, 15 runs (12 atoms): from 12 s to 70 s (both of those: 90 k-points, spin-polarised, light settings) on 16 vCPUs, summing to 8.7 min.", "r²SCAN relaxation, 2 runs (12 atoms): 28 s (45 k-points, 9 steps) and 94 s (120 k-points, 13 steps) on 16 vCPUs (Intel Xeon).", "r²SCAN single point with band energies (12 atoms, 150 k-points, bands at 173 k-points): 24 s on 16 vCPUs (Intel Xeon).", "Together these used 3.2 vCPU-hours."]}}